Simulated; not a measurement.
{"formula": "LaOCl", "space_group": "P4/nmm", "property": "relaxed structure and ground state", "method": {"name": "vdW-DF3-opt2", "program": "VASP 6.6.1", "in_general": "The crystal is relaxed with density functional theory in VASP, a plane-wave PAW code, using vdW-DF3-opt2, a nonlocal van der Waals functional, with spin. DFT starts from a learned potential's guess (PET-MAD or PET-OMat) where that lies near the starting structure, and from the starting structure too where the guess goes far. A few collinear magnetic orders are tried wherever a moment survives, and the relaxation keeps the starting symmetry unless such an order lowers it. All this is at 0 K, for perfectly ordered crystals, without zero-point energy, spin–orbit coupling or a Hubbard U. VASP gives the energies, forces and stresses, and our own optimiser moves the atoms and the cell, with the stress corrected for the finite cutoff."}, "structure": {"origin_choice": 2, "cell": {"a": 4.09, "c": 6.887}, "sites": [["La", "2c", 0.25, 0.25, 0.1765], ["O", "2a", 0.75, 0.25, 0], ["Cl", "2c", 0.25, 0.25, 0.631]], "relaxed_in": "vdW-DF3-opt2", "starting_structure": "a measured one from the Crystallography Open Database", "before_relaxation": {"space_group": "P4/nmm", "origin_choice": 2, "cell": {"a": 4.12, "c": 6.883}, "sites": [["La", "2c", 0.25, 0.25, 0.1756], ["O", "2a", 0.75, 0.25, 0], ["Cl", "2c", 0.25, 0.25, 0.6299]]}}, "values": {"volume_Å3_per_atom": 19.2, "density_g_per_cm3": 5.49, "formation_energy_eV_per_atom": -3.421, "band_gap_eV": 3.93, "least_direct_gap_eV": 3.93, "magnetic_order": "none"}, "measured": ["Measured at 293 K: a = 4.120 Å and c = 6.883 Å (Maslen et al., Acta Crystallographica B, 1996; COD 2101549). The relaxed volume is 1.4% smaller. In the measured cell, the relaxed fractional coordinates put every atom within 0.01 Å of its measured place."], "notes_on_the_results": {"notes": ["Relaxed LaOCl: space group P4/nmm, 6 atoms in the primitive cell, 19.20 Å³ per atom, 5.49 g/cm³", "Neighbours: La has 4 O at 2.38 Å and 5 Cl (1 at 3.13 and 4 at 3.18 Å) [1 more Cl at 3.76 Å]. O has 4 La at 2.38 Å. Cl has 5 La (1 at 3.13 and 4 at 3.18 Å). The shortest La–La distance is 3.78 Å.", "Formation energy: −3.421 eV per atom, from double hcp La (space group P6_3/mmc), O₂ molecules and Cl₂ molecules.", "Magnetism: no moments survive from a start with parallel spins.", "Band gap (vdW-DF3-opt2): 3.93 eV, direct, at Γ."]}, "run_times": {"this_calculation": ["VASP, vdW-DF3-opt2 single point, 2 runs (6 atoms): 41 s (150 k-points) and 49 s (75 k-points, spin-polarised, light settings) on 16 vCPUs (AMD EPYC).", "The learned potential PET-OMat, finite-difference Hessian to precondition DFT's relaxation (6 atoms): 10 s on 4 vCPUs (AMD EPYC).", "VASP, vdW-DF3-opt2 relaxation (6 atoms, 75 k-points, 4 steps): 99 s on 16 vCPUs (AMD EPYC).", "VASP, vdW-DF3-opt2 single point with band energies (6 atoms, 72 k-points, bands at 82 k-points): 58 s on 16 vCPUs (AMD EPYC).", "Together these used 67 vCPU-minutes."]}}